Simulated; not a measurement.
{"formula": "HfNb2In", "space_group": "P4/mmm", "property": "relaxed structure and formation energy", "method": {"name": "r²SCAN", "program": "dft", "known_error": "On alloys and other crystals with few anions or none in our tests, it missed measured formation enthalpies by 0.05 eV per atom and volumes by 1.5% on average. Its competing phases and elements may have used any of our builds. Put on one zero, their energies agreed within 0.13 meV per atom in nine of ten, but about one magnetic run in fifty ended in another state."}, "notes": ["A learned potential took the relaxation's first steps, and DFT finished it. No distortion of lower symmetry was looked for, except any that an order of spins or orbitals brings, so the crystal may be unstable against one.", "The values with spin–orbit coupling rest on a further run, with no atom moved. All the others leave it out.", "The hull is built from a list of measured and predicted phases of these elements, in the same method. Most of those were relaxed by a learned potential and then loosely by DFT, which in a few left the potential's cell as it was.", "In our tests the cohesive energies of 22 transition metals missed by 0.4 eV per atom on average, and a compound carries its elements' errors in proportion.", "The states at the Fermi level are averaged over about 0.1 eV.", "The formation energy is relative to hcp Hf, bcc Nb and tetragonal In.", "Our list of phases has no other structure of this formula, so none was compared."], "caution": "Some of these results are doubtful; see the notes after them.", "structure": {"cell": {"a": 4.106, "c": 4.643}, "sites": [["Hf", "1a", 0, 0, 0], ["Nb", "2e", 0, 0.5, 0.5], ["In", "1c", 0.5, 0.5, 0]], "relaxed_in": "r²SCAN", "before_relaxation": {"source": "a calculated one from the Alexandria database", "space_group": "P4/mmm", "cell": {"a": 4.132, "c": 4.636}, "sites": [["Hf", "1a", 0, 0, 0], ["Nb", "2e", 0, 0.5, 0.5], ["In", "1c", 0.5, 0.5, 0]]}}, "values": {"formation_energy_eV_per_atom": -0.09, "energy_above_hull_meV_per_atom": 47, "cohesive_energy_eV_per_atom": 5.5, "band_gap_eV": 0.0, "states_at_fermi_level_per_eV_per_atom": 0.97, "unenhanced_sommerfeld_coefficient_mJ_per_K2_per_mol_of_atoms": 2.3, "density_g_per_cm3": 10.16, "volume_Å3_per_atom": 19.57, "magnetic_order": "none", "formation_energy_with_spin_orbit_eV_per_atom": -0.095, "band_gap_with_spin_orbit_eV": 0.0, "states_at_fermi_level_with_spin_orbit_per_eV_per_atom": 0.98, "dimensions_of_bonding": 3, "is_polar": false, "nearest_neighbours_Å": {"Hf–In": 2.9, "Nb–Nb": 2.9}, "neighbours": {"Hf": "4 In at 2.90 Å and 8 Nb at 3.10 Å [cuboctahedron]", "Nb": "4 Nb at 2.90 Å, 4 Hf at 3.10 Å and 4 In at 3.10 Å [cuboctahedron]", "In": "4 Hf at 2.90 Å and 8 Nb at 3.10 Å [cuboctahedron]"}, "lowest_mixture_of_other_formulas": [{"formula": "Nb3In", "space_group": "P4/mmm", "share_of_atoms": 0.429, "formation_energy_eV_per_atom": -0.085, "structure_is_from": "Alexandria"}, {"formula": "Hf2Nb2In", "space_group": "I4/mmm", "share_of_atoms": 0.357, "formation_energy_eV_per_atom": -0.153, "structure_is_by_analogy": true}, {"formula": "Hf3NbIn2", "space_group": "Cmmm", "share_of_atoms": 0.214, "formation_energy_eV_per_atom": -0.215, "structure_is_from": "Alexandria"}], "energy_above_that_mixture_meV_per_atom": 47}, "notes_on_the_results": {"notes": ["In a separate calculation of its elastic constants at 0 K, a strain lowered the structure's energy, so it came out mechanically unstable. These values are for it undistorted.", "No lower state came from starting with parallel or opposed spins."]}, "run_times": {"relaxation_and_ground_state": ["The learned potential PET-MAD, first guess at the structure, which DFT may not use (4 atoms): 12 s on 4 vCPUs (AMD EPYC).", "r²SCAN single point, 16 runs: from 5 s (4 atoms, 400 k-points, light settings) to 20 s (8 atoms, 200 k-points, spin-polarised, light settings) on 4 vCPUs (AMD EPYC), summing to 3.0 min.", "r²SCAN relaxation (4 atoms, 490 k-points, 5 steps): 10 s on 4 vCPUs (AMD EPYC).", "r²SCAN relaxation (4 atoms, 2,560 k-points, 4 steps): 10 s on 16 vCPUs (AMD EPYC).", "r²SCAN single point with band energies (4 atoms, 588 k-points, bands at 258 k-points): 9 s on 4 vCPUs (AMD EPYC).", "r²SCAN single point with density of states (4 atoms, 2,000 k-points): 13 s on 4 vCPUs (AMD EPYC).", "r²SCAN+SOC single point with density of states (4 atoms, 2,000 k-points): 16 s on 16 vCPUs (AMD EPYC).", "Together these used 22 vCPU-minutes."]}}